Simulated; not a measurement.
{"formula": "HgCdSe2", "space_group": "Cm", "property": "orbital make-up of the electronic states", "method": {"name": "r²SCAN+rVV10, with Löwdin's projections of the states", "program": "our DFT code", "known_error": "In our tests on 61 crystals, our DFT code and VASP agreed within 0.05 eV on a centre and 1 point on a share nine times in ten, but another choice of orbitals often changes a share by 10 to 60% of itself, and typically moves a centre by 0.1 eV, or by 0.3 for an early metal's d and 0.7 for a metal's p."}, "notes": ["Our DFT code projects the states on free atoms' orbitals, made orthogonal by Löwdin's method, and our own script averages over energy, so counts and shares are approximate.", "A shell's centre is the mean energy of the middle 80% of its filled states, over all its element's atoms, and its marks are the means around their 10% and 90% points. Its count includes its share of the bonds, so a formally empty shell has one too.", "In our tests against measurement (in arXiv:1505.05245 and arXiv:2007.11150), r²SCAN put the d states of Zn and Cd 1.6 to 3.2 eV too high.", "Energies are from the valence-band top, and states are counted down to −17 eV. A shell may have gaps between its marks, so its centre is a mean and needn't be a level. Weight in a distant band can pull a mark far out, and the centre too.", "The shares of the highest filled and the lowest empty state are means over any states that are degenerate with them. Those within 0.3 eV can differ, since a flatter band nearby can outweigh that state.", "These states are calculated without spin–orbit coupling, which would split Hg 5d and Se 4p, and could mix or swap the make-up of the band edges.", "The remaining notes are on the crystal's structure and ground state.", "With spin–orbit coupling a gap in r²SCAN+rVV10 is usually too narrow, so it needn't be nearer the real one than the gap without."], "caution": "Some of these results are doubtful; see the notes after them.", "values": {"filled_shells": {"Hg 5d": {"electrons_per_atom": 10.0, "centre_eV": -6.43, "lower_mark_eV": -6.8, "upper_mark_eV": -5.3}, "Cd 4d": {"electrons_per_atom": 10.0, "centre_eV": -8.12, "lower_mark_eV": -8.3, "upper_mark_eV": -7.8}, "Se 4p": {"electrons_per_atom": 5.1, "centre_eV": -2.28, "lower_mark_eV": -5.5, "upper_mark_eV": -0.8}}, "shares_within_0.3_eV_of_the_valence_band_top_percent": {"Se 4p": 88, "Hg 5d": 7, "Cd 4d": 3, "the rest": 2}, "shares_within_0.3_eV_of_the_conduction_band_bottom_percent": {"Se 4p": 19, "Hg 5d": 1, "the rest": 80}, "shares_of_the_highest_filled_state_percent": {"Se 4p": 89, "Hg 5d": 8, "Cd 4d": 3, "the rest": 1}, "shares_of_the_lowest_empty_state_percent": {"Se 4p": 3, "the rest": 96}}, "structure": {"cell": {"a": 14.368, "b": 4.334, "c": 7.486, "beta": 100.07}, "sites": [["Hg", "2a", 0, 0, 0], ["Hg", "2a", 0.2498, 0, 0.747], ["Cd", "2a", 0.5001, 0, 0.4979], ["Cd", "2a", 0.7504, 0, 0.2469], ["Se", "2a", 0.1885, 0, 0.0624], ["Se", "2a", 0.4379, 0, 0.8098], ["Se", "2a", 0.6865, 0, 0.5573], ["Se", "2a", 0.9371, 0, 0.3139]], "relaxed_in": "r²SCAN+rVV10", "starting_structure": "a calculated one from the Alexandria database"}, "ground_state": {"method": "r²SCAN+rVV10", "program": "our DFT code", "energy_above_hull_meV_per_atom": 17, "magnetic_order": "none"}, "notes_on_the_results": {"notes": ["At the conduction-band bottom the band is so light that few k-points lie near it, so the shares within 0.3 eV of it may be off by 10 points.", "The rest of the states lies in shells that aren't named, such as most elements' outer s, or in no orbital, as between the atoms. At the conduction-band bottom it is so large that the named shells are a poor description. Most metals' empty p shells aren't projected on, so their neighbours' counts and shares take in part of that weight.", "The remaining notes are on the crystal's structure and ground state.", "In r²SCAN+rVV10, a gap as narrow as this crystal's is often half the real one, or less."]}, "run_times": {"this_property": ["Our DFT code, r²SCAN+rVV10 single point with density of states (8 atoms, 196 k-points, 1,568-point k-mesh for the density of states): 57 s on 16 vCPUs (AMD EPYC)."]}}